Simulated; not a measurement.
{"formula": "Zn3Mn3O8", "space_group": "C2/m", "property": "band gap", "method": {"name": "HSE06, without phonons or spin–orbit coupling", "program": "dft", "known_error": "In our tests on 44 magnetic insulators of 3d metals, HSE06 missed the measured gap, mostly an edge of absorption, by 0.7 eV on average, and was usually too wide."}, "notes": ["The least direct gap is taken within one spin.", "HSE06 can hold up moments and open a false gap in a compound that is really a metal, as many with one d electron or a mixed valence are.", "Coordinates of k are in the reciprocal axes of the conventional cell.", "The remaining notes are on the crystal's structure and ground state.", "r²SCAN+U can choose the wrong magnetic order, or give one to a crystal that really has none."], "values": {"band_gap_eV": 1.46, "gap_type": "indirect", "valence_top_at": "Γ", "conduction_bottom_at": "zone-boundary point k = (0.5, 0.5, −0.5)", "least_direct_gap_eV": 1.89, "least_direct_gap_at": "zone-boundary point k = (0.5, 0.5, −0.5)", "sizes_of_the_largest_moments_within_atomic_spheres_μB": {"Mn": 3.35, "O": 0.12}}, "structure": {"cell": {"a": 10.11, "b": 5.973, "c": 6.009, "beta": 125.43}, "sites": [["Zn", "2a", 0, 0, 0], ["Zn", "4i", 0.3747, 0, 0.6008], ["Mn", "2c", 0, 0, 0.5], ["Mn", "4e", 0.25, 0.25, 0], ["O", "4i", 0.2311, 0, 0.718], ["O", "4i", 0.2462, 0, 0.1993], ["O", "8j", 0.0135, 0.2259, 0.7434]], "relaxed_in": "r²SCAN+U (U = 1.7 eV on Mn)", "starting_structure": "a guess, made by putting other elements into another crystal's structure, and relaxing or resizing it with learned potentials"}, "ground_state": {"method": "r²SCAN+U", "program": "dft", "energy_above_hull_meV_per_atom": 15, "band_gap_eV": 0.25, "magnetic_order": "ferromagnetic"}, "notes_on_the_results": {"notes": ["Both edges belong to the majority spin.", "The remaining notes are on the crystal's structure and ground state.", "The gap depends on the magnetic order: on the k-points of the final runs in r²SCAN+U, an order with opposed spins at +1.9 meV per Mn has a gap about 0.4 eV wider than the given order's."]}, "run_times": {"this_property": ["HSE06 single point with band energies, 2 runs (14 atoms, 48 k-points, spin-polarised): 36 s (bands at 4 k-points) and 39 s (bands at 7 k-points) on 16 vCPUs (AMD EPYC)."]}}